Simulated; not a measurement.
{"formula": "Ca3Zn9Si2", "space_group": "Immm", "property": "optical response and colour of a metal", "method": {"name": "r²SCAN", "program": "dft", "known_error": "In our tests on 21 metals, its reflectance near 633 nm missed the measured one by 4 percentage points in the median, but by 19 to 28 in copper, TiN and AuAl₂, and in an earlier test by 38 in VN."}, "notes": ["The spectrum is that of independent particles, without local fields or spin–orbit coupling. The free electrons' damping isn't calculated, but taken as 0.1 eV. The transitions between bands are smeared by 0.1 eV, and their lifetimes, which would smooth peaks and dips, are left out.", "A reflectance is a flat surface's at normal incidence, and the colour is that of its mirror reflection in daylight. They and ε are means over polarisations. The film is free-standing and has that mean ε, and the sunlight is AM1.5G. The sphere is far smaller than the wavelength, and a value for a range is a mean over photon energy.", "The lowest plasmon is taken as the first energy at which ε₁ rises through zero with an ε₂ under 2, or under 5 if that zero is sharp. The strongest peak of energy loss can lie far higher. Over 8 eV ε₁ often grazes zero, so the plasmon can be many eV wide, and another zero could have counted. Its energy hasn't been tested against measurement."], "values": {"unscreened_plasma_energy_of_free_electrons_eV": 4.53, "least_unscreened_plasma_energy_over_polarisations_eV": 3.78, "polarisation_of_plasmon_and_onset": "along a", "lowest_plasmon_eV": 13.28, "interband_onset_eV": null, "reflectance_percent": {"450 nm": 60, "550 nm": 62, "633 nm": 65, "650 nm": 65}, "permittivity_at_633_nm": {"ε1": -9.6, "ε2": 23}, "interband_ε2": {"0.5 eV": 76, "0.75 eV": 54, "1 eV": 47, "1.25 eV": 37, "1.5 eV": 26, "2 eV": 22, "3 eV": 14, "5 eV": 5.3}, "plasmonic_quality_−ε1/ε2_at_633_nm": 0.41, "colour_CIELAB": {"L*": 83, "a*": 0, "b*": 2, "C*": 2}, "sunlight_absorbed_by_an_opaque_piece_percent": 33, "daylight_through_a_10_nm_film_percent": 20, "width_of_hyperbolic_range_eV": 0.0, "absorption_of_a_small_sphere_in_water_um2_per_um3": {"400 to 700 nm": 15, "700 to 1350 nm": 4.2}, "mean_interband_ε2_from_800_to_2500_nm": 46}, "structure": {"cell": {"a": 4.194, "b": 9.716, "c": 12.325}, "sites": [["Ca", "2a", 0, 0, 0], ["Ca", "4i", 0, 0, 0.3106], ["Zn", "2d", 0.5, 0, 0.5], ["Zn", "8l", 0, 0.28, 0.1327], ["Zn", "8l", 0, 0.3672, 0.3345], ["Si", "4h", 0, 0.216, 0.5]], "relaxed_in": "r²SCAN", "starting_structure": "a calculated one from the Alexandria database"}, "ground_state": {"method": "r²SCAN", "program": "dft", "energy_above_hull_meV_per_atom": 126, "magnetic_order": "none"}, "notes_on_the_results": {"notes": ["The free electrons' plasma energy is 4.53 eV (5.7 along a, 3.9 along b and 3.8 along c). The plasmon is given for light polarised along a, where the crystal conducts best. With the transitions between bands, the lowest plasmon lies at 13.28 eV, where that polarisation's ε₁ rises through zero and ε₂, with the free electrons' part, is 0.48.", "For light polarised along a, the ε₂ of the transitions between bands is already over 1 at 0.3 eV, the lowest energy that is looked at, so no onset is given. A clear window, in which it stays under 1 just above the plasmon, is looked for only where the plasmon lies under 5 eV.", "The absorption of a small sphere of it in water has no strong, clear peak between 0.5 and 5 eV, but rises to 104 μm² per μm³ by 5 eV. The sphere's plasmon needs ε₁ near −3.5 and a small ε₂."]}, "run_times": {"this_property": ["r²SCAN single point with independent-particle optics (14 atoms, 288 k-points, 144-point k-mesh for the optics, 164 bands, k·p interpolation between the k-points): 2.0 min on 4 vCPUs (AMD EPYC)."]}}